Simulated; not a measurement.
{"material": "amorphous SiO₂/largely crystalline HfO₂ with an oxide layer of 50% Al and 50% Tm", "family": "dipole layers between amorphous silica and largely crystalline hafnia", "design": {"dopant": "Tm", "codopant": "Al", "share": 50}, "added_cations_1e14_per_cm2": {"Al": 3.63, "Tm": 3.63}, "method": "Learned potentials made this structure. NEP89 quenched the two films, and PET-MAD relaxed them, and then, with every mass set to 25 u, melted the middle of the stack at 5000 K, held it at 3200 K for 4.5 ps, cooled it to 1400 K in 9 ps and then to 100 K, and relaxed it. r²SCAN in our DFT code at 500 eV (PAW, Γ point, dipole correction) then relaxed it for up to 12 steps, towards 0.12 eV/Å. Atoms tagged 0 stayed where the potentials put them, and those tagged 2 moved as one body. The undoped stacks' and crystalline oxides' values were calculated beforehand in our DFT code, with the same PAW files. A threshold shift is the vacuum step of a blank, which is the same stack with a layer of HfO₂, less this stack's. The learned potential is poor for open 4f shells, so it melted Lu in place of Tm, and only the DFT relaxation tells the two apart. There Tm is trivalent, with its 4f electrons held in the core, so their levels are left out of the gap.", "check_against_measurements": "This method missed its check: for six elements, differences between mean shifts were 0.32 V off, where 0.25 was allowed and predicting no change gives 0.44. That supports a large change's direction, and not its size. The other quantities are unchecked. Measured with Al alone, in other stacks: +40 mV for each 10¹⁴/cm² (Suarez-Segovia et al., IEEE Electron Device Letters), and +0.12 V for 0.56 nm of its oxide (Zheng et al., IEEE Transactions on Electron Devices, 2022). No measured shift was compared for Tm.", "limits": "There is no silicon channel, gate metal or fixed charge, and the layer was put at the interface by hand. The potentials have no explicit long-range electrostatics. PET-MAD's energies favour large dipoles more than r²SCAN's do, so it probably exaggerates differences between layers. The slab's free faces can set its gap. The melt's height is fixed by an assumed volume for each oxide, which the added thickness mostly repeats.", "note": "This is one small glass. Its step scatters from glass to glass by 0.6 to 1.2 V, depending on the layer, so only the mean of many is a prediction. A state's shares are as our DFT code divides it among the atoms, and another division would give other shares.", "caution": "Some of these results are doubtful; see the notes after them.", "zero_of_the_shifts": "The blank only adds HfO₂ to HfO₂, which should shift nothing, yet its vacuum step lies 0.26 ± 0.05 V from that of the stack with no layer, for an unknown cause. So the zero of these shifts is unsure by about that much, and those from the blank were mostly more negative than the measured ones. This layer's mean shift is negative from the blank and positive from the stack with no layer, so the calculation doesn't show which way it moves a threshold.", "threshold_shift_of_all_cells_V": {"mean": -0.088, "standard_error": 0.086, "cells": 127, "mean_from_the_stack_with_no_layer": 0.173}, "r2SCAN": {"vacuum_step_hafnia_less_silica_eV": -1.76, "slab_gap_eV": 4.173, "highest_filled_state_shares": {"Si": 0.01, "O": 0.95, "Hf": 0.03, "Tm": 0.0, "Al": 0.0}, "lowest_empty_state_shares": {"Si": 0.0, "O": 0.4, "Hf": 0.6, "Tm": 0.0, "Al": 0.0}, "threshold_shift_V": -0.545, "largest_force_left_eV_per_angstrom": 0.116, "dopants": {"Al": {"effective_coordination_number": 4.55, "oxygen_bond_angstrom": 1.818, "share_of_its_oxygens_on_Si": 0.62, "share_of_its_oxygens_on_Hf": 0.38}, "Tm": {"effective_coordination_number": 4.39, "oxygen_bond_angstrom": 2.172, "share_of_its_oxygens_on_Si": 0.73, "share_of_its_oxygens_on_Hf": 0.13}}, "Si_O_Si_bridges": 37, "oxygens_on_one_Si": 22, "O_O_bonds": 0}, "structure_from_the_learned_potentials": {"cell_angstrom": [10.5, 10.5, 29.0], "elements": "Si O Si Si Si O O Si O O Si O O O O O Si O Si O O O O Si O Si Si O O O O Si O O O Si Si Si O O O Si Si Si Si O Si O O O O O O Si O O Si O O O O O O O O O Si O O Si O O Hf Hf O O O O Hf O Hf O O O O O O O Hf O O O O Hf Hf O O O Hf Hf O O Hf Hf O O O Hf O O O O O O O Hf Hf O Hf O O O O O O O O Hf O Hf O Hf Hf O O Hf O Hf O Hf O Hf Hf O O O O Tm O O Al Tm O O O Al Tm Al O Tm O Al O O", "tags": "00010100000110000111010101100011010000111011011010101100001101001110101121222121112211121121222212212221221122112221221111221112121121122122111111111111111111111111", "positions_angstrom": [[4.517, 4.554, 6.276], [3.075, 4.313, 6.969], [4.161, 9.939, 6.293], [6.696, 10.156, 12.409], [8.043, 7.101, 6.358], [5.409, 2.884, 11.053], [4.951, 3.144, 5.619], [3.866, 0.668, 8.774], [1.1, 3.578, 8.636], [8.564, 9.489, 8.724], [5.426, 1.963, 6.636], [9.861, 0.045, 11.171], [8.76, 2.264, 12.213], [9.339, 2.092, 8.364], [1.422, 2.11, 6.528], [8.844, 5.83, 5.762], [1.598, 0.598, 7.109], [2.809, 0.216, 14.896], [2.068, 3.033, 12.333], [7.342, 10.382, 10.943], [9.036, 8.365, 6.42], [5.739, 7.083, 15.013], [6.899, 2.22, 7.202], [7.207, 0.654, 15.177], [2.257, 0.732, 8.588], [4.656, 1.562, 11.493], [8.702, 9.628, 10.398], [7.51, 6.721, 7.856], [4.508, 1.939, 7.99], [8.569, 0.456, 6.467], [9.057, 5.225, 17.828], [9.971, 1.53, 15.351], [5.689, 4.797, 7.383], [10.228, 4.305, 12.996], [2.621, 10.382, 6.074], [6.006, 6.187, 8.155], [9.541, 4.578, 6.478], [8.461, 1.982, 6.983], [3.557, 8.349, 13.757], [4.244, 0.566, 10.301], [8.706, 8.118, 10.917], [9.264, 9.726, 7.257], [4.726, 7.273, 16.266], [8.992, 6.31, 16.541], [1.624, 3.633, 7.083], [0.879, 2.1, 11.728], [10.07, 1.271, 12.253], [5.227, 0.574, 5.821], [5.414, 0.624, 12.566], [0.638, 4.596, 6.218], [2.056, 3.371, 13.927], [5.017, 7.252, 7.434], [3.352, 1.937, 12.405], [2.906, 9.155, 15.011], [9.304, 4.631, 8.111], [4.519, 5.859, 5.285], [5.155, 7.275, 5.808], [0.322, 10.137, 7.302], [6.252, 8.589, 12.44], [10.331, 0.31, 16.378], [6.736, 7.377, 5.424], [7.738, 7.223, 16.912], [4.384, 8.617, 5.386], [4.37, 9.854, 7.932], [5.808, 1.39, 15.223], [9.598, 3.916, 10.466], [9.058, 3.86, 12.003], [8.979, 3.137, 5.961], [1.589, 8.438, 15.643], [10.008, 3.449, 8.996], [2.572, 4.259, 11.436], [7.764, 4.839, 12.273], [3.695, 2.868, 22.195], [1.897, 6.407, 19.567], [8.938, 1.457, 21.71], [3.697, 1.495, 23.669], [1.948, 3.986, 21.893], [0.087, 0.152, 19.281], [0.196, 2.871, 22.19], [7.159, 2.532, 20.081], [5.488, 1.191, 19.573], [3.535, 6.194, 16.1], [5.444, 1.457, 21.709], [3.693, 6.755, 23.64], [9.038, 5.483, 15.153], [0.117, 5.316, 19.779], [8.93, 2.629, 18.13], [1.95, 9.242, 21.881], [5.47, 6.452, 19.657], [5.544, 6.244, 12.561], [7.196, 4.316, 23.714], [1.793, 2.545, 18.152], [3.692, 4.313, 23.715], [0.199, 8.126, 22.161], [5.444, 5.464, 23.279], [8.944, 3.983, 21.898], [7.418, 10.011, 16.31], [3.701, 9.552, 23.699], [8.948, 0.201, 23.287], [0.38, 9.305, 17.494], [5.443, 3.983, 21.903], [0.198, 4.316, 23.708], [7.198, 8.122, 22.165], [3.491, 3.65, 18.15], [0.195, 6.755, 23.633], [5.441, 6.71, 21.687], [5.394, 2.674, 18.157], [9.094, 6.835, 19.513], [5.453, 9.24, 21.884], [1.948, 6.715, 21.683], [3.664, 0.076, 19.934], [5.307, 7.447, 17.811], [7.193, 1.498, 23.671], [0.2, 9.553, 23.699], [0.198, 1.497, 23.66], [8.942, 1.28, 19.652], [3.7, 8.123, 22.163], [7.193, 6.756, 23.642], [7.181, 3.741, 18.065], [3.723, 7.812, 20.044], [6.58, 4.493, 16.399], [3.629, 2.581, 19.996], [8.94, 6.712, 21.684], [7.202, 9.552, 23.704], [6.945, 5.208, 19.386], [3.821, 5.313, 19.34], [9.135, 8.664, 18.453], [1.947, 5.464, 23.272], [7.153, 7.776, 19.936], [7.193, 2.869, 22.196], [0.188, 2.629, 20.091], [7.176, 8.997, 17.935], [8.945, 5.463, 23.274], [0.311, 7.773, 20.071], [5.384, 10.115, 18.194], [5.451, 0.201, 23.288], [1.951, 1.459, 21.708], [0.152, 3.817, 18.374], [8.948, 9.24, 21.882], [1.951, 0.201, 23.285], [7.402, 0.083, 19.372], [1.901, 1.136, 19.59], [3.671, 9.149, 18.464], [2.078, 7.695, 18.012], [2.138, 10.293, 17.952], [0.031, 3.028, 15.766], [10.36, 0.995, 13.838], [7.229, 6.731, 11.263], [4.532, 4.308, 13.905], [5.823, 6.02, 9.765], [3.029, 4.628, 14.93], [3.912, 1.926, 14.644], [1.737, 5.109, 17.854], [10.389, 7.138, 16.819], [7.562, 10.427, 13.734], [0.05, 4.473, 14.679], [4.581, 4.717, 11.424], [1.663, 6.711, 16.431], [8.361, 1.779, 15.383], [6.514, 5.014, 14.399], [4.049, 8.782, 16.236], [5.111, 7.696, 13.418], [1.424, 5.491, 15.134], [3.482, 3.431, 16.179]]}, "structure_after_r2SCAN": {"cell_angstrom": [10.5, 10.5, 29.0], "elements": "Si O Si Si Si O O Si O O Si O O O O O Si O Si O O O O Si O Si Si O O O O Si O O O Si Si Si O O O Si Si Si Si O Si O O O O O O Si O O Si O O O O O O O O O Si O O Si O O Hf Hf O O O O Hf O Hf O O O O O O O Hf O O O O Hf Hf O O O Hf Hf O O Hf Hf O O O Hf O O O O O O O Hf Hf O Hf O O O O O O O O Hf O Hf O Hf Hf O O Hf O Hf O Hf O Hf Hf O O O O Tm O O Al Tm O O O Al Tm Al O Tm O Al O O", "tags": "00010100000110000111010101100011010000111011011010101100001101001110101121222121112211121121222212212221221122112221221111221112121121122122111111111111111111111111", "positions_angstrom": [[4.517, 4.554, 6.276], [3.075, 4.313, 6.969], [4.161, 9.939, 6.293], [6.747, 9.892, 12.385], [8.043, 7.101, 6.358], [5.502, 2.701, 11.092], [4.951, 3.144, 5.619], [3.866, 0.668, 8.774], [1.1, 3.578, 8.636], [8.564, 9.489, 8.724], [5.426, 1.963, 6.636], [9.905, -0.209, 11.161], [8.853, 2.025, 12.184], [9.339, 2.092, 8.364], [1.422, 2.11, 6.528], [8.844, 5.83, 5.762], [1.598, 0.598, 7.109], [2.912, -0.223, 14.828], [2.108, 2.725, 12.334], [7.366, 10.183, 10.932], [9.036, 8.365, 6.42], [5.901, 6.732, 14.937], [6.899, 2.22, 7.202], [7.344, 0.174, 15.177], [2.257, 0.732, 8.588], [4.752, 1.366, 11.49], [8.725, 9.453, 10.367], [7.51, 6.721, 7.856], [4.508, 1.939, 7.99], [8.569, 0.456, 6.467], [9.198, 4.659, 17.752], [10.086, 1.102, 15.363], [5.689, 4.797, 7.383], [10.428, 3.959, 12.946], [2.621, 10.382, 6.074], [6.006, 6.187, 8.155], [9.541, 4.578, 6.478], [8.461, 1.982, 6.983], [3.637, 7.926, 13.699], [4.317, 0.439, 10.265], [8.744, 7.924, 10.816], [9.264, 9.726, 7.257], [4.881, 6.844, 16.185], [9.178, 5.767, 16.49], [1.624, 3.633, 7.083], [0.956, 1.782, 11.691], [10.139, 0.996, 12.237], [5.227, 0.574, 5.821], [5.491, 0.412, 12.578], [0.638, 4.596, 6.218], [2.1, 2.981, 13.947], [5.017, 7.252, 7.434], [3.421, 1.666, 12.378], [3.0, 8.714, 14.97], [9.304, 4.631, 8.111], [4.519, 5.859, 5.285], [5.155, 7.275, 5.808], [0.322, 10.137, 7.302], [6.286, 8.335, 12.381], [10.488, -0.143, 16.331], [6.736, 7.377, 5.424], [7.933, 6.691, 16.862], [4.384, 8.617, 5.386], [4.37, 9.854, 7.932], [5.901, 0.814, 15.276], [9.608, 3.838, 10.479], [9.178, 3.619, 12.025], [8.979, 3.137, 5.961], [1.701, 7.977, 15.619], [10.008, 3.449, 8.996], [2.581, 3.968, 11.456], [7.914, 4.602, 12.35], [3.899, 2.274, 22.093], [2.103, 5.852, 19.465], [9.142, 0.864, 21.608], [3.901, 0.902, 23.567], [2.152, 3.392, 21.791], [0.292, -0.389, 19.204], [0.4, 2.278, 22.088], [7.362, 1.968, 19.985], [5.688, 0.657, 19.472], [3.725, 5.74, 16.024], [5.648, 0.864, 21.607], [3.897, 6.162, 23.538], [9.265, 4.981, 15.098], [0.313, 4.779, 19.651], [9.124, 2.076, 18.042], [2.154, 8.649, 21.779], [5.657, 5.912, 19.547], [5.68, 5.948, 12.508], [7.4, 3.723, 23.611], [2.003, 2.018, 18.045], [3.896, 3.72, 23.613], [0.403, 7.532, 22.059], [5.648, 4.87, 23.177], [9.148, 3.389, 21.796], [7.61, 9.463, 16.214], [3.905, 8.958, 23.597], [9.152, -0.392, 23.185], [0.554, 8.828, 17.432], [5.647, 3.39, 21.801], [0.402, 3.722, 23.606], [7.402, 7.529, 22.063], [3.693, 3.125, 18.057], [0.399, 6.162, 23.531], [5.645, 6.117, 21.585], [5.582, 2.129, 18.046], [9.328, 6.322, 19.388], [5.657, 8.647, 21.782], [2.152, 6.122, 21.581], [3.86, -0.465, 19.867], [5.475, 6.964, 17.717], [7.397, 0.904, 23.568], [0.404, 8.96, 23.597], [0.401, 0.903, 23.558], [9.131, 0.734, 19.554], [3.904, 7.53, 22.061], [7.397, 6.162, 23.54], [7.362, 3.185, 17.886], [3.922, 7.26, 19.959], [6.748, 3.995, 16.254], [3.83, 2.033, 19.899], [9.144, 6.119, 21.582], [7.406, 8.959, 23.602], [7.018, 4.593, 19.218], [4.0, 4.775, 19.243], [9.312, 8.189, 18.383], [2.151, 4.87, 23.17], [7.361, 7.19, 19.833], [7.397, 2.276, 22.094], [0.392, 2.077, 19.983], [7.363, 8.468, 17.858], [9.149, 4.87, 23.172], [0.522, 7.238, 19.966], [5.574, 9.593, 18.107], [5.654, -0.392, 23.186], [2.155, 0.866, 21.606], [0.341, 3.264, 18.243], [9.152, 8.647, 21.78], [2.155, -0.392, 23.183], [7.586, -0.463, 19.29], [2.104, 0.612, 19.49], [3.86, 8.635, 18.407], [2.29, 7.179, 17.948], [2.333, 9.783, 17.869], [0.168, 2.592, 15.8], [10.431, 0.678, 13.811], [7.346, 6.475, 11.207], [4.632, 3.967, 13.788], [5.844, 5.939, 9.752], [3.203, 4.221, 14.886], [4.074, 1.46, 14.561], [1.938, 4.583, 17.746], [10.567, 6.58, 16.881], [7.682, 10.092, 13.669], [0.306, 3.992, 14.629], [4.57, 4.502, 11.419], [1.836, 6.235, 16.408], [8.466, 1.33, 15.438], [6.649, 4.666, 14.284], [4.17, 8.333, 16.167], [5.221, 7.374, 13.371], [1.608, 5.084, 15.087], [3.687, 2.98, 16.082]]}, "notes_on_the_results": {"known_limit": "Where our DFT code holds a lanthanide's 4f shell in the core, it uses pslibrary's PAW files with an added f projector. That projector was set by agreement with VASP, so a repeat in VASP isn't wholly independent. "}, "run_times": ["melt and quench of 2 cells with the learned potential PET-MAD, 64 runs (164 atoms): 3,037 to 5,929 s each on 4 vCPUs (AMD EPYC, Intel Xeon).", "r²SCAN relaxation in our DFT code, 127 runs (164 atoms): 94 to 840 s each on 16 vCPUs (AMD EPYC, Intel Xeon).", "HSE06 single point in our DFT code, 4 runs (164 atoms): 530 to 1,198 s each on 16 vCPUs (AMD EPYC, Intel Xeon)."]}